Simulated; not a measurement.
{"film": "amorphous ZnSnO₃", "guest": "In", "method": "Plane-wave PAW DFT in our DFT code, at Γ, in fixed periodic cells with one added atom of the guest. Many starts were proposed by a learned potential, and r²SCAN found every structure here, with a cutoff of 330 eV, coarse grids and a held total spin. Energies are single points at those structures, with a free spin and the program's search for lower electronic states, in r²SCAN, r²SCAN+rVV10 and PBEsol at 570 eV, and in HSE06 and DD-PBE0 at 510 eV. (The cutoffs are smooth, and the program's warnings quote their upper ends, 10% higher.) Another method may prefer another site, spin or path than r²SCAN's. DD-PBE0 is PBE0 with 1/ε∞ of exact exchange, here 0.24. A full shell with a wide gap was tested for a magnetic state only in r²SCAN. There is no spin–orbit coupling, and no thermal or zero-point term. A cell's highest filled and lowest empty Kohn–Sham levels are given where they lie at the guest, shifted for its images, which can put them outside the gap.", "cells": "The film is modelled by 6 periodic cells, with no surface, which were chosen from 8 for a low energy and a wide gap. First the learned potential PET-MAD-S 1.6 quenched them from the melt at a median rate of about 60 K/ps, with springs to keep hot anions from pairing. r²SCAN, in an earlier build of our DFT code, then aged each by keeping whichever of over 100 local disturbances lowered it, and r²SCAN+rVV10 relaxed it to zero stress. This record uses 2 of them.", "check_against_measurements": "We found no measured energy of solution or charge level to check these against. Ten ions' bonds in silica, two silicate glasses and As₂Se₃ were a mean of 3.7% from those in X-ray absorption, and mostly too long, which missed our mark of 3%. The measured ions have compensating charges nearby, which these lack, and six are in a glass of another composition.", "known_errors": "Cells scatter by a median 0.14 eV, and in 10 trials another seed's first search moved the stablest energy by a mean of 0.15 eV (each about 6% of a typical one), and at worst by 0.65 eV. In cells four times as large, 9 energies at charge +1 moved by a mean of 0.02 eV (about 1%), 16 at +2 by 0.10 eV (2%), and 10 at higher charges by 0.25 eV (5%), and at worst by 0.53 eV. About a tenth of charged sites have a potential that is centred away from the guest, and can be further off. VASP's r²SCAN, at the same structures, differed from 21 energies of solution by a mean of 0.04 eV (1.5%). A search twice as hard found a site over 0.1 eV lower for 16 of 81 charges, and ended that much higher for 3. Real films have rarer and deeper sites, and other defects, than a few small cells do, and their density may differ.", "film_alone": {"atoms_in_a_cell": {"O": 63, "Sn": 21, "Zn": 21}, "density_g_per_cm3": 6.42, "r²SCAN_permittivity_at_Γ_as_a_median_of_three_cells": {"static": 15.03, "optical": 4.12}, "gap_at_Γ_eV": {"r²SCAN": 1.27, "r²SCAN+rVV10": 1.23, "PBEsol": 0.72, "HSE06": 2.41, "DD-PBE0": 3.04}}, "definitions": "An energy of solution is that of moving one atom from its own crystal (tetragonal In, relaxed in each semilocal method on a dense mesh), or from the vacuum, to the lowest site found in a cell. Any electrons go to or from the middle of that method's gap. A real contact sets another Fermi level, and each eV higher adds the charge × 1 eV, so a negative energy needn't mean that the metal dissolves. A charge is the whole cell's, and needn't be the guest's oxidation state. Its images are corrected by Kumagai and Oba's scheme. Charges from 0 to +3 were tried. A learned potential relaxed over 100 starts in a cell, in its voids and its bonds, and at each charge r²SCAN relaxed the lowest few and some others. In cell 1 r²SCAN also started from low sites found there for Rh, Ir and Co. In cell 2 r²SCAN also started from low sites found there for Co, Ir and Rh. The guest replaces no atom, so a slow reaction with the film could end lower. A charge has values only if r²SCAN leaves no loose electron, hole or spin in the film in at least half of the cells, though the film's own bonds may take up or give a pair of electrons. A level under 0 or over the gap lies in a band. Two of the film's atoms count as bonded up to 0.33 Å over their covalent radii's sum, unless both are Si, Ge, B or P and they share two or more N, O or C neighbours. A bond is listed as broken or made only if their distance also changes by over 0.5 Å, and a metal's contacts with metals, Si or Ge aren't listed.", "stablest_charge_at_mid-gap": {"r²SCAN": "+3", "r²SCAN+rVV10": "+3", "PBEsol": "+3", "HSE06": "+3", "DD-PBE0": "+3"}, "its_mean_energy_of_solution_eV": {"from_its_crystal": {"r²SCAN": -3.36, "r²SCAN+rVV10": -3.65, "PBEsol": -3.44}, "from_the_free_atom": {"r²SCAN": -5.75, "r²SCAN+rVV10": -6.29, "PBEsol": -6.16, "HSE06": -6.22, "DD-PBE0": -6.27}}, "references'_moments_μB": {"the_free_atom": 1.0}, "methods_agree_on": {"the_sign_from_its_crystal": true, "the_sign_from_the_free_atom": true}, "by_charge": {"+3": {"mean_from_its_crystal_eV": {"r²SCAN": -3.36, "r²SCAN+rVV10": -3.65, "PBEsol": -3.44}, "mean_from_the_free_atom_eV": {"r²SCAN": -5.75, "r²SCAN+rVV10": -6.29, "PBEsol": -6.16, "HSE06": -6.22, "DD-PBE0": -6.27}, "r²SCAN_lowest_sites": {"cell 1": {"from_its_crystal_eV": -2.99, "charge_correction_in_that_eV": 0.98, "film's_bonds_changed": {"broken": {"Zn–O": 3}, "made": {"Zn–O": 4}}, "neighbours_Å": "O 2.06, O 2.15, O 2.18, O 2.20, O 2.20, O 2.31", "guest's_Bader_charge_e": 1.99, "cell's_moment_μB": 0, "atoms_within_3.6_Å_of_the_guest_xyz": "O 1.67 -1.12 0.45; O 1.20 1.77 0.22; O -1.14 -1.33 1.31; O 0.26 0.16 -2.17; O -2.01 -0.18 -0.88; O -1.01 1.52 1.43; Zn -1.71 2.61 0.04; Sn -2.39 -2.00 -0.18; O -1.04 2.40 -1.84; Zn -2.09 0.21 2.46; Sn 0.70 2.32 2.16; Sn -1.80 0.49 -2.75; O -0.97 -3.26 -0.73; Zn -0.12 -2.73 2.18; O 1.64 0.62 3.07; Sn 2.83 -0.67 2.03"}, "cell 2": {"from_its_crystal_eV": -3.72, "charge_correction_in_that_eV": 0.45, "film's_bonds_changed": {"broken": {"Zn–O": 11, "Sn–O": 2}, "made": {"Zn–O": 15, "Sn–O": 1}}, "neighbours_Å": "O 2.07, O 2.10, O 2.12, O 2.13, O 2.25", "guest's_Bader_charge_e": 1.98, "cell's_moment_μB": 0, "atoms_within_3.6_Å_of_the_guest_xyz": "O 0.86 1.44 -1.21; O 0.36 0.11 2.06; O -1.85 0.98 -0.32; O 1.97 -0.67 -0.46; O -1.08 -1.85 0.67; O -1.33 -1.25 -2.03; Zn -0.95 1.51 2.58; Zn 2.26 0.24 2.27; Zn -0.37 2.61 -2.08; Sn -1.21 -3.06 -0.91; Sn -2.91 0.10 -1.82; Sn 2.63 0.27 -2.18; O 0.66 -2.78 -1.94; O -2.26 -0.02 2.74"}}}}, "charges_with_no_value": {"0": "In r²SCAN an electron lies in the film, away from the guest, in most or all of the cells.", "+1": "In r²SCAN an electron lies in the film, away from the guest, in most or all of the cells.", "+2": "In r²SCAN an electron lies in the film, away from the guest, in most or all of the cells."}, "run_times": ["the guest's starting places, by geometry alone, 2 runs: 7 to 8 s each on 4 vCPUs (AMD EPYC 9755).", "relaxations with a learned potential, and not DFT, 16 runs (106 atoms): 3 to 23 s each on one shared H100.", "relaxations at each charge, in r²SCAN at the searches' cutoff, in our DFT code, 2 runs (106 atoms): 43 to 44 s each on one H100.", "relaxations at each charge, in r²SCAN at the searches' cutoff, in our DFT code, 5 runs (106 atoms): 2 to 289 s each on 4 vCPUs (AMD EPYC 9755).", "relaxations of the film with the guest taken out, in r²SCAN at the searches' cutoff, in our DFT code, 3 runs (105 atoms): 186 to 318 s each on 4 vCPUs (AMD EPYC 9755).", "single points in r²SCAN, with the search for lower states, in our DFT code, 3 runs (105 atoms): 60 to 123 s each on 8 vCPUs (AMD EPYC 9755).", "single points in r²SCAN, then r²SCAN+rVV10, then PBEsol, with the search for lower states, in our DFT code, 4 runs (105 to 106 atoms): 123 to 187 s each on 8 vCPUs (AMD EPYC, AMD EPYC 9755).", "single points in HSE06, then DD-PBE0, with the search for lower states, in our DFT code, 2 runs (105 atoms): 32 to 37 s each on one H200.", "single points in HSE06, then DD-PBE0, with the search for lower states, in our DFT code, 2 runs (106 atoms): 34 to 38 s each on one H100.", "the free atom in r²SCAN, in our DFT code (1 atoms): 252 s on 8 vCPUs (AMD EPYC).", "the free atom in r²SCAN+rVV10, in our DFT code (1 atoms): 210 s on 8 vCPUs (AMD EPYC).", "the free atom in PBEsol, in our DFT code (1 atoms): 164 s on 8 vCPUs (AMD EPYC).", "the free atom in HSE06, in our DFT code (1 atoms): 143 s on 8 vCPUs (AMD EPYC).", "the free atom in DD-PBE0, in our DFT code (1 atoms): 154 s on 8 vCPUs (AMD EPYC).", "the guest's own crystal, relaxed in r²SCAN, in our DFT code (1 atoms): 46 s on 8 vCPUs (AMD EPYC).", "the guest's own crystal, relaxed in r²SCAN+rVV10, in our DFT code (1 atoms): 32 s on 8 vCPUs (AMD EPYC).", "the guest's own crystal, relaxed in PBEsol, in our DFT code (1 atoms): 26 s on 8 vCPUs (AMD EPYC)."]}